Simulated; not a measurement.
{"formula": "LaHBr2", "space_group": "P6_3/mmc", "property": "large polarons", "method": {"name": "r²SCAN+rVV10, by Fröhlich's model and Feynman's solution of it, from the band masses, the Born charges and the vibrations at Γ, with the response to a field in r²SCAN", "program": "dft", "known_error": "In our tests on six simple semiconductors and halides, the electrons' coupling lay within 20% of the value that follows from measurements in five (listed by Devreese, arXiv:cond-mat/0004497) and was half of it in CuCl (whose measured phonon we took from memory), and holes, edges of d or f bands and compounds of Pb, Bi or Po weren't tested."}, "notes": ["Spin–orbit coupling is left out. Where an edge is made of the levels of Br, other than s levels, it can change that carrier's mass severalfold, and the other values change with the mass.", "Masses are in electron masses, at the polar phonons' energy from each band edge, and α is the Fröhlich coupling. The model leaves out short-range forces, which can trap a carrier whatever its α.", "The remaining notes are on the crystal's structure and ground state.", "The gap of a halide in r²SCAN+rVV10 is typically 25 to 35% too narrow, by our tests."], "caution": "Some of these results are doubtful; see the notes after them.", "structure": {"cell": {"a": 4.096, "c": 13.96}, "sites": [["La", "2b", 0, 0, 0.25], ["H", "2c", "1/3", "2/3", 0.25], ["Br", "4f", "1/3", "2/3", 0.6103]], "relaxed_in": "r²SCAN+rVV10", "starting_structure": "a calculated one from the Materials Project"}, "values": {"electron_frohlich_coupling": null, "electron_polaron_binding_meV": null, "electron_polaron_mass_m_e": null, "hole_frohlich_coupling": 4.03, "hole_polaron_binding_meV": 169, "hole_polaron_mass_m_e": 9.5, "mean_longitudinal_polar_phonon_meV": 39}, "ground_state": {"method": "r²SCAN+rVV10", "program": "dft", "energy_above_hull_meV_per_atom": 0, "magnetic_order": "none"}, "notes_on_the_results": {"notes": ["ε∞ is 4.07 and ε₀ is 7.03, and 1/ε∞ − 1/ε₀, as a mean over directions, is 0.0991. The longitudinal polar modes that screen most lie between 19 and 139 meV. One mean stands for them only roughly.", "Electrons, at Γ: the conductivity mass is 2.2, and α uses ⟨√m⟩² = 2.5. Summed over the polar modes, α is 3.11, and with a mean phonon of 38 meV the length √(ħ/2mω) is 6.3 Å. The polaron is bound by 125 meV, and its mass is 5.5. With the band's anisotropy, the coupling is taken to add to the polaron's mass as α = 3.89 would in a round band. By direction and band, the masses run from about 1.5 to 12 or more, so one mass stands for them only roughly. None of these numbers for the electrons counts as a value, since in r²SCAN+rVV10 another valley at K, or a flat stretch of the band, lies within 0.05 eV of their edge, and the model leaves that out.", "Holes, at Γ: the conductivity mass is 3.4, and α uses ⟨√m⟩² = 3.8. Summed over the polar modes, α is 4.03, and with a mean phonon of 39 meV the length √(ħ/2mω) is 5.0 Å. The polaron is bound by 169 meV, and its mass is 9.5. So heavy a carrier, with so short a length, may really be a small polaron, which this model doesn't describe.", "The lowest vibration at Γ, at 19 cm⁻¹, is too near zero to tell whether the crystal would distort."]}, "run_times": {"this_property": ["r²SCAN+rVV10 finite-difference Γ-point phonons with their ground state (8 atoms, 72 k-points): 43 s on 4 vCPUs (Intel Xeon 6975P-C).", "r²SCAN DFPT permittivity and Born charges with their ground state (8 atoms, 72 k-points, further k-points of its own for the field's response): 17 s on 4 vCPUs (Intel Xeon Platinum 8488C).", "r²SCAN+rVV10 single point with band energies, 4 runs (8 atoms, 72 k-points): from 7 s (bands at 16 k-points) to 10 s (bands at 42 k-points) on 4 vCPUs (AMD EPYC), summing to 32 s.", "Together these used 6.1 vCPU-minutes."]}}